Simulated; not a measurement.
{"formula": "Ag2InSiTe4", "space_group": "Fmm2", "property": "plasma frequency and Fermi velocity", "method": {"name": "r²SCAN+rVV10", "program": "The DFT code and BoltzTraP2 26.3.1", "known_error": "In our tests on 28 metals, its plasma frequencies missed the measured ones by 13% in the median and were mostly too high, most of all in the magnets Fe and FeSn, at 1.7 and 2.6 times the measured."}, "notes": ["BoltzTraP2 interpolated the bands from 140 irreducible k-points. The sums over the Fermi surface are at 300 K, without spin–orbit coupling. The plasma frequency is Drude's, unscreened. All electrons are taken to have one mean free path λ, which isn't calculated. Correlations that make electrons heavier are left out."], "caution": "Some of these results are doubtful; see the notes after them.", "structure": {"cell": {"a": 8.727, "b": 9.669, "c": 11.945}, "sites": [["Ag", "8b", 0.25, 0.25, 0], ["In", "4a", 0, 0, 0.2359], ["Si", "4a", 0, 0, 0.759], ["Te", "8c", 0, 0.2199, 0.6432], ["Te", "8d", 0.2317, 0, 0.8893]], "relaxed_in": "r²SCAN+rVV10", "starting_structure": "a calculated one from the Alexandria database"}, "values": {"plasma_frequency_eV": 2.81, "rms_fermi_velocity_1e5_m_per_s": 6.96, "resistivity_times_mean_free_path_1e-16_ohm_m2": 47.8, "lowest_plasma_frequency_eV": 1.03, "highest_plasma_frequency_eV": 4.62, "resistivity_times_mean_free_path_along_best_axis_1e-16_ohm_m2": 18.6, "resistivity_times_mean_free_path_along_worst_axis_1e-16_ohm_m2": 253}, "ground_state": {"method": "r²SCAN+rVV10", "program": "dft", "energy_above_hull_meV_per_atom": 106, "magnetic_order": "none"}, "notes_on_the_results": {"notes": ["The plasma frequency is 4.62 eV along b, 1.12 along c and 1.03 along a, with a root mean square of 2.81. On their own k-mesh, these sums have 0.20 states per eV and atom at the Fermi level.", "The resistivity times λ is 18.6 × 10⁻¹⁶ Ω m² along b, 199 along c and 253 along a, with a harmonic mean of 47.8.", "Its free electrons move almost only along one direction. Such a metal often opens a gap by a Peierls distortion, which needs a larger cell or less symmetry than the relaxation allows."]}, "run_times": {"this_property": ["r²SCAN+rVV10 single point with band energies, 3 runs (8 atoms, 6×6×6 k-mesh): from 12 s (bands at 58 k-points) to 30 s (bands at 320 k-points) on 16 vCPUs (AMD EPYC), summing to 59 s.", "BoltzTraP2, band interpolation and Boltzmann transport, 2 runs (8 atoms, 2 bands): 3 s (58 irreducible k-points) and 3 s (140 irreducible k-points) on 4 vCPUs (AMD EPYC).", "Together these used 16 vCPU-minutes."]}}